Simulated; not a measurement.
{"formula": "Bi2GeO5", "space_group": "Cmc2_1", "property": "point defect", "of": {"defect": "N on O's site", "site": ["O", "4a", 0, 0.4163, 0.7719]}, "method": {"name": "r²SCAN supercell at one k-point, searched from several starting structures in PBEsol, corrected for its size, and set against HSE06's band edges, with the energies of the states that are stable or nearly so from a larger supercell of 144 atoms", "program": "VASP 6.6.1, with our DFT code for the band edges and the permittivity, and pydefect 0.10.1 for the correction", "known_error": "Twenty-four acceptors' levels were 0.26 eV from measured ones on average, and mostly too deep; formation energies were 0.5 eV off for Schottky and Frenkel pairs, nearly all in halides, and a like calculation of neutral oxygen vacancies was 0.8 eV off; those tests had no larger supercell, with which 21 acceptors' error fell from 0.22 to 0.16 eV."}, "notes": ["N₂ and O₂ are taken as no richer than at 1000 K and 1 bar, and all else is at 0 K.", "Only the nearest neighbours are listed, so longer bonds may be left out. An element's sites are numbered in the order in which the structure lists them. In such a compound of Bi, HSE06's gap may be too wide as well as too narrow, and the levels' depths err with it. The edges' error also passes into the formation energies of charged states, and of those with a shallow or localised carrier.", "The remaining notes are on the crystal's structure and ground state.", "With spin–orbit coupling a gap in r²SCAN is usually too narrow, so it needn't be nearer the real one than the gap without."], "caution": "The crystal's structure or ground state is in some doubt; see the notes after the results.", "structure": {"cell": {"a": 15.722, "b": 5.519, "c": 5.401}, "sites": [["Bi", "8b", 0.1684, 0.2193, 0], ["Ge", "4a", 0, 0.3138, 0.4578], ["O", "4a", 0, 0.4163, 0.7719], ["O", "8b", 0.0959, 0.1682, 0.4065], ["O", "8b", 0.2481, 0.0146, 0.7236]], "relaxed_in": "r²SCAN", "starting_structure": "a calculated one from the Materials Project"}, "values": {"host_band_gap_eV": 3.76, "stable_charges": [1, 0, -1], "transition_levels": [{"charges": "+1/0", "above_valence_band_eV": 0.69, "below_conduction_band_eV": 3.07}, {"charges": "0/-1", "above_valence_band_eV": 1.3, "below_conduction_band_eV": 2.46}], "formation_energy_with_fermi_level_at_valence_band_top_eV": {"+1": 2.42, "0": 3.11, "-1": 4.41}, "formation_energy_with_fermi_level_in_mid_gap_eV": 2.53, "growth_for_these_energies": {"favours_the_defect": "most", "chemical_potentials_from_elements_at_0_K_eV": {"N": -1.03, "O": -2.18}, "in_equilibrium_with": ["the phases into which the crystal would decompose, in its place", "elemental Bi", "N₂ gas at 1000 K and 1 bar", "solid Bi₄Ge₃O₁₂ from the Materials Project"]}, "unpaired_electrons": {"+1": 0, "0": 1, "-1": 0}, "capture_of_a_carrier": {"charge_before": 0, "captures": "electron", "zero_phonon_line_eV": 2.46, "relaxation_energy_eV": 0.66, "mean_phonon_energy_meV": 62, "huang_rhys_factor": 10.7, "classical_barrier_to_nonradiative_capture_eV": 1.22, "emission_peak_if_radiative_eV": 1.8, "emission_width_at_300_K_eV": 0.52}}, "ground_state": {"method": "r²SCAN", "program": "our DFT code", "energy_above_hull_meV_per_atom": 9, "magnetic_order": "none"}, "notes_on_the_results": {"notes": ["Charges from +1 to −1 were calculated, in a supercell of 64 atoms whose images lie 9.9 Å apart. There, at one mean-value k-point, away from Γ, VASP relaxed 81 defect structures with PBEsol, and then, with r²SCAN, the best at each charge that the defect held. A relaxation stops, often at its first step in the second functional, once it is predicted to gain under 4 meV more in the first or 8 meV in the second, and that gain is counted. One that runs out of steps may have up to 50 meV left. The size correction (after Kumagai and Oba) uses a static permittivity of 21 to 41 by axis. Each of three sites of O had its own search through the charges. The numbers here are for the site O1, on which the defect costs least in r²SCAN, to within 0.05 eV, at a charge of 0.", "Aligned by the mean electrostatic potential, HSE06's valence-band top lies 0.54 eV below r²SCAN's, and its conduction-band bottom 0.26 eV above r²SCAN's, whose gap is 2.97 eV with the supercell's settings. These values leave out spin–orbit coupling, which narrows the ground state's gap by 0.27 eV. Unless it is said below, a deep level stays put while those edges move, so its depth changes by that edge's shift.", "With r²SCAN, VASP also relaxed the states that are stable or nearly so in a larger supercell, of 144 atoms whose images lie 12.6 Å apart, and corrected them likewise. That changed their energies by −0.18 eV at +1, +0.01 eV at 0, −0.01 eV at 0 with the hole trapped and −0.01 eV at −1. The results include those changes, while the structures, the relaxation that follows a capture and any other state's energy are the first cell's. Counting from the valence-band top, the first cell alone gave (+1/0) at 0.51 eV; (0/−1) at 1.32 eV. A still larger cell might move (+1/0) by up to as much again, either way.", "At a charge of −1, it has 2 Ge at 1.80 Å, where O had 2 Ge at 1.79 Å. At a charge of 0, with one unpaired electron and 59% of the atoms' spin on one N, it has 2 Ge at 1.87 Å, where O had 2 Ge at 1.79 Å. At a charge of +1, it has 2 Ge at 1.90 Å, where O had 2 Ge at 1.79 Å, and lies 0.3 Å off the site.", "These energies put the crystal 9 meV per atom above its competing phases of other formulas, which is within the functional's error, so it is taken as level with them, which narrows the chemical potentials' range or fixes them.", "At a charge of 0 the defect can capture an electron from the conduction-band bottom, which frees 2.46 eV. The atoms then move, by 1.7 amu^½ Å in mass-weighted distance, and give 0.66 eV to phonons, so the emission peaks at 1.80 eV. Of that relaxation, 0.33 eV is the correction for the cell's size, mostly for the ions' polarisation beyond it. The motion and its forces are only those within the cell. By the forces that set off that motion, the phonons' mean energy is 62 meV, and so the Huang–Rhys factor is 11. That makes the band 0.48 eV wide at half its height in the cold, and 0.52 eV at 300 K. The two states' parabolas cross 1.2 eV up, which is the classical barrier to capture without light. Any error in HSE06's gap passes into these energies. Stiff modes rule the phonons' mean energy, so the Huang–Rhys factor is a lower bound. In our tests in GaN, this method's emission peaks were 0.15 to 0.9 eV too low.", "The levels on the other sites are only for information, and are from r²SCAN's energies in the first supercell, counted from HSE06's valence-band top. On O2 it costs 0.44 eV more in mid-gap, and has (+3/+2) at 0.82 eV; (+2/−1) at 1.42 eV. On O3 it costs 0.52 eV more in mid-gap, and has (+3/+2) at 1.19 eV; (+2/−1) at 1.47 eV.", "The remaining notes are on the crystal's structure and ground state.", "Learned potentials relaxed some other structures of this formula and put them higher, and DFT didn't calculate them, so one may still be lower.", "Without spin–orbit coupling, a wide gap in r²SCAN of an oxide of Bi is typically within about 10% of the measured edge of absorption."]}, "run_times": {"this_property": ["Our DFT code, r²SCAN single point (16 atoms, 36 k-points): 23 s on 4 vCPUs (Intel Xeon).", "Our DFT code, HSE06 single point with band energies (16 atoms, 24 k-points, bands at 2 k-points): 41 s on 16 vCPUs (AMD EPYC).", "Our DFT code, r²SCAN single point with band energies (16 atoms, 100 k-points, bands at 4 k-points): 21 s on 4 vCPUs (AMD EPYC).", "Our DFT code, r²SCAN DFPT Γ-point phonons, permittivity and Born charges with their ground state (16 atoms, 36 k-points, further k-points of its own for the field's response): 37 s on 16 vCPUs (AMD EPYC).", "Our DFT code, r²SCAN DFPT Γ-point phonons with their ground state (16 atoms, 200 k-points): 93 s on 16 vCPUs (AMD EPYC).", "pydefect, finite-size charge corrections, 101 runs: 2 to 6 s each on 4 vCPUs, summing to 3.9 min.", "Its runs, timed or not, include those on the perfect crystal, and any on an element, but not those behind its hull of competing phases."]}}